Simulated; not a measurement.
{"material": "amorphous La₀.₉Ti₀.₁O₀.₉₄N₀.₄ on 4H-SiC", "family": "amorphous insulators on GaN and silicon carbide", "design": {"channel": "4H-SiC", "host": "La", "guest": "Ti", "share": 0.1, "nitrogen": 0.3}, "what": "one periodic stack of amorphous La₀.₉Ti₀.₁O₀.₉₄N₀.₄ and 4H-SiC(0001), with two interfaces", "formula": "La35Ti4C120H24N19O44Si120", "method": "Quenched from the melt with the learned potential PET-MAD, and partly relaxed in r²SCAN with the channel's inner planes held. The barriers use this stack's line-up, HSE06 edges for the channel, and dielectric-dependent PBE0 edges for the vibrating glass. The channel is two mirrored halves, whose backs are capped with hydrogen and face each other across a gap.", "check_against_measurements": {"summary": "Barriers for holes were compared with 18 photoemission values from three groups, mostly of simple oxides on GaN. A change of insulator within one group's values was 0.63 eV off, against 1.03 eV for predicting no change, but among the metal oxides alone it was hardly better than predicting no change. Barriers for electrons failed the same check (1.6 eV off, no better than no change), and oxynitrides, the interface's own dipole and the other properties are unchecked.", "properties": {"barrier for holes": {"bar": "missed, with an error in a change of 0.63 eV, where 0.5 was allowed and predicting no change gives 1.03", "least_change_taken_as_resolved": "0.65 eV"}}, "failed": {"barrier for electrons": "an error in a change of 1.63 eV, against a bar of 0.50 and 1.60 for predicting no change"}}, "known_limit": "Against 12 measured cases on GaN and SiC, ten of this method's conduction edges were within about 0.8 eV, as often high as low. MgO's was about 3 eV too low, and that of an oxide of Al and Ti 1.5 eV too high. So a change in the barrier for electrons between insulators was no better than predicting none.", "caveats": ["By our own rule, a cell is partly crystallised if its cations' strongest Bragg peak is over half a perfect crystal's. Glassy ones have 0.15 to 0.4 of it, and some lie between.", "The hybrid's gaps of these glasses can miss those of real films by about 2 eV either way. Silica's is 9.9 eV against a measured 8.9 (Afanas'ev and Stesmans, 2000), and MgO's barriers on GaN are 2.3 eV for holes and 0.1 for electrons, against a measured 1.2 and 2.8 (Supardan and colleagues, 2019)."], "quench_ps": 13.8, "partly_crystallised": false, "strongest_bragg_peak_of_the_cations": 0.445, "barriers_ev": {"electrons": -0.07, "holes": 0.13}, "r2scan_gap_at_one_k_point_ev": 0.941, "largest_force_left_ev_angstrom": 0.147, "structure_from_learned_potential": {"lattice_angstrom": [[9.228, 5.328, 0.0], [-9.228, 5.328, 0.0], [0.0, 0.0, 47.891]], "sites_fractional": [["Si", 0.9887, 0.4906, 0.5735], ["Si", 0.1701, 0.8277, 0.5731], ["Si", 0.0054, 0.0042, 0.5721], ["Si", 0.1651, 0.3345, 0.5751], ["Si", 0.3438, 0.6704, 0.5728], ["Si", 0.3339, 0.167, 0.5741], ["Si", 0.5025, 0.504, 0.5727], ["Si", 0.6771, 0.8628, 0.5711], ["Si", 0.5012, 0.0004, 0.5673], ["Si", 0.6633, 0.3271, 0.5725], ["Si", 0.8321, 0.6735, 0.5765], ["Si", 0.8153, 0.1397, 0.5714], ["C", 0.1664, 0.6592, 0.5606], ["C", 0.332, 0.9999, 0.5594], ["C", 0.1712, 0.1714, 0.5602], ["C", 0.3329, 0.4993, 0.56], ["C", 0.501, 0.8358, 0.5573], ["C", 0.4999, 0.3336, 0.5599], ["C", 0.6678, 0.678, 0.5613], ["C", 0.8453, 0.0011, 0.5552], ["C", 0.6661, 0.1656, 0.5573], ["C", 0.8281, 0.5012, 0.5606], ["C", 0.0039, 0.8335, 0.5608], ["C", 0.9911, 0.323, 0.5616], ["Si", 0.166, 0.6647, 0.5204], ["Si", 0.3327, 0.0002, 0.5194], ["Si", 0.1676, 0.1682, 0.5203], ["Si", 0.3327, 0.4993, 0.5202], ["Si", 0.4999, 0.833, 0.5185], ["Si", 0.4996, 0.3335, 0.5201], ["Si", 0.6675, 0.6694, 0.5207], ["Si", 0.8357, 0.0001, 0.5178], ["Si", 0.6672, 0.1672, 0.5185], ["Si", 0.8323, 0.5009, 0.5206], ["Si", 0.0, 0.8327, 0.5206], ["Si", 0.9983, 0.3308, 0.5207], ["C", 0.1667, 0.5, 0.5066], ["C", 0.3333, 0.8333, 0.5066], ["C", 0.1667, 1.0, 0.5066], ["C", 0.3333, 0.3333, 0.5066], ["C", 0.5, 0.6667, 0.5066], ["C", 0.5, 0.1667, 0.5066], ["C", 0.6667, 0.5, 0.5066], ["C", 0.8333, 0.8333, 0.5066], ["C", 0.6667, 1.0, 0.5066], ["C", 0.8333, 0.3333, 0.5066], ["C", 0.0, 0.6667, 0.5066], ["C", 0.0, 0.1667, 0.5066], ["Si", 0.1667, 0.5, 0.4671], ["Si", 0.3333, 0.8333, 0.4671], ["Si", 0.1667, 1.0, 0.4671], ["Si", 0.3333, 0.3333, 0.4671], ["Si", 0.5, 0.6667, 0.4671], ["Si", 0.5, 0.1667, 0.4671], ["Si", 0.6667, 0.5, 0.4671], ["Si", 0.8333, 0.8333, 0.4671], ["Si", 0.6667, 1.0, 0.4671], ["Si", 0.8333, 0.3333, 0.4671], ["Si", 0.0, 0.6667, 0.4671], ["Si", 0.0, 0.1667, 0.4671], ["C", 0.1667, 0.6667, 0.4539], ["C", 0.3333, 0.0, 0.4539], ["C", 0.1667, 0.1667, 0.4539], ["C", 0.3333, 0.5, 0.4539], ["C", 0.5, 0.8333, 0.4539], ["C", 0.5, 0.3333, 0.4539], ["C", 0.6667, 0.6667, 0.4539], ["C", 0.8333, 0.0, 0.4539], ["C", 0.6667, 0.1667, 0.4539], ["C", 0.8333, 0.5, 0.4539], ["C", 0.0, 0.8333, 0.4539], ["C", 0.0, 0.3333, 0.4539], ["Si", 0.1667, 0.6667, 0.4145], ["Si", 0.3333, 0.0, 0.4145], ["Si", 0.1667, 0.1667, 0.4145], ["Si", 0.3333, 0.5, 0.4145], ["Si", 0.5, 0.8333, 0.4145], ["Si", 0.5, 0.3333, 0.4145], ["Si", 0.6667, 0.6667, 0.4145], ["Si", 0.8333, 0.0, 0.4145], ["Si", 0.6667, 0.1667, 0.4145], ["Si", 0.8333, 0.5, 0.4145], ["Si", 0.0, 0.8333, 0.4145], ["Si", 0.0, 0.3333, 0.4145], ["C", 1.0, 0.5, 0.4015], ["C", 0.1667, 0.8333, 0.4015], ["C", 0.0, 0.0, 0.4015], ["C", 0.1667, 0.3333, 0.4015], ["C", 0.3333, 0.6667, 0.4015], ["C", 0.3333, 0.1667, 0.4015], ["C", 0.5, 0.5, 0.4015], ["C", 0.6667, 0.8333, 0.4015], ["C", 0.5, 1.0, 0.4015], ["C", 0.6667, 0.3333, 0.4015], ["C", 0.8333, 0.6667, 0.4015], ["C", 0.8333, 0.1667, 0.4015], ["Si", 1.0, 0.5, 0.3619], ["Si", 0.1667, 0.8333, 0.3619], ["Si", 0.0, 0.0, 0.3619], ["Si", 0.1667, 0.3333, 0.3619], ["Si", 0.3333, 0.6667, 0.3619], ["Si", 0.3333, 0.1667, 0.3619], ["Si", 0.5, 0.5, 0.3619], ["Si", 0.6667, 0.8333, 0.3619], ["Si", 0.5, 1.0, 0.3619], ["Si", 0.6667, 0.3333, 0.3619], ["Si", 0.8333, 0.6667, 0.3619], ["Si", 0.8333, 0.1667, 0.3619], ["C", 0.1667, 0.6667, 0.3488], ["C", 0.3333, 0.0, 0.3488], ["C", 0.1667, 0.1667, 0.3488], ["C", 0.3333, 0.5, 0.3488], ["C", 0.5, 0.8333, 0.3488], ["C", 0.5, 0.3333, 0.3488], ["C", 0.6667, 0.6667, 0.3488], ["C", 0.8333, 0.0, 0.3488], ["C", 0.6667, 0.1667, 0.3488], ["C", 0.8333, 0.5, 0.3488], ["C", 0.0, 0.8333, 0.3488], ["C", 0.0, 0.3333, 0.3488], ["H", 0.1667, 0.6667, 0.3264], ["H", 0.3333, 0.0, 0.3264], ["H", 0.1667, 0.1667, 0.3264], ["H", 0.3333, 0.5, 0.3264], ["H", 0.5, 0.8333, 0.3264], ["H", 0.5, 0.3333, 0.3264], ["H", 0.6667, 0.6667, 0.3264], ["H", 0.8333, 0.0, 0.3264], ["H", 0.6667, 0.1667, 0.3264], ["H", 0.8333, 0.5, 0.3264], ["H", 0.0, 0.8333, 0.3264], ["H", 0.0, 0.3333, 0.3264], ["Si", 0.9994, 0.5001, 0.9985], ["Si", 0.1665, 0.8344, 0.001], ["Si", 0.0016, 0.0001, 0.9993], ["Si", 0.1617, 0.3298, 0.9997], ["Si", 0.3341, 0.6669, 0.9998], ["Si", 0.3342, 0.1712, 0.9997], ["Si", 0.5093, 0.5019, 0.9969], ["Si", 0.6681, 0.8401, 0.9985], ["Si", 0.4964, 0.9999, 0.0006], ["Si", 0.6659, 0.3345, 0.0021], ["Si", 0.8384, 0.6711, 0.0016], ["Si", 0.8326, 0.1702, 0.9985], ["C", 0.1668, 0.6661, 0.0128], ["C", 0.3323, 0.0025, 0.0133], ["C", 0.1664, 0.1671, 0.0132], ["C", 0.3351, 0.4987, 0.0113], ["C", 0.4997, 0.8343, 0.0132], ["C", 0.5002, 0.3353, 0.0136], ["C", 0.6696, 0.672, 0.0122], ["C", 0.8351, 0.0042, 0.0122], ["C", 0.6656, 0.1655, 0.0131], ["C", 0.835, 0.5018, 0.0136], ["C", 0.0025, 0.8363, 0.0143], ["C", 0.9981, 0.3347, 0.0128], ["Si", 0.1665, 0.6661, 0.0523], ["Si", 0.3331, 0.0005, 0.0526], ["Si", 0.1665, 0.1667, 0.0524], ["Si", 0.334, 0.4996, 0.0516], ["Si", 0.5001, 0.8333, 0.0524], ["Si", 0.5001, 0.334, 0.0525], ["Si", 0.6667, 0.6677, 0.0519], ["Si", 0.8336, 0.0008, 0.0519], ["Si", 0.6666, 0.1666, 0.0526], ["Si", 0.8333, 0.4998, 0.0528], ["Si", 0.0005, 0.8342, 0.053], ["Si", 0.9996, 0.3336, 0.0522], ["C", 0.1667, 0.5, 0.0656], ["C", 0.3333, 0.8333, 0.0656], ["C", 0.1667, 1.0, 0.0656], ["C", 0.3333, 0.3333, 0.0656], ["C", 0.5, 0.6667, 0.0656], ["C", 0.5, 0.1667, 0.0656], ["C", 0.6667, 0.5, 0.0656], ["C", 0.8333, 0.8333, 0.0656], ["C", 0.6667, 1.0, 0.0656], ["C", 0.8333, 0.3333, 0.0656], ["C", 0.0, 0.6667, 0.0656], ["C", 0.0, 0.1667, 0.0656], ["Si", 0.1667, 0.5, 0.1051], ["Si", 0.3333, 0.8333, 0.1051], ["Si", 0.1667, 1.0, 0.1051], ["Si", 0.3333, 0.3333, 0.1051], ["Si", 0.5, 0.6667, 0.1051], ["Si", 0.5, 0.1667, 0.1051], ["Si", 0.6667, 0.5, 0.1051], ["Si", 0.8333, 0.8333, 0.1051], ["Si", 0.6667, 1.0, 0.1051], ["Si", 0.8333, 0.3333, 0.1051], ["Si", 0.0, 0.6667, 0.1051], ["Si", 0.0, 0.1667, 0.1051], ["C", 0.1667, 0.6667, 0.1183], ["C", 0.3333, 0.0, 0.1183], ["C", 0.1667, 0.1667, 0.1183], ["C", 0.3333, 0.5, 0.1183], ["C", 0.5, 0.8333, 0.1183], ["C", 0.5, 0.3333, 0.1183], ["C", 0.6667, 0.6667, 0.1183], ["C", 0.8333, 0.0, 0.1183], ["C", 0.6667, 0.1667, 0.1183], ["C", 0.8333, 0.5, 0.1183], ["C", 0.0, 0.8333, 0.1183], ["C", 0.0, 0.3333, 0.1183], ["Si", 0.1667, 0.6667, 0.1577], ["Si", 0.3333, 0.0, 0.1577], ["Si", 0.1667, 0.1667, 0.1577], ["Si", 0.3333, 0.5, 0.1577], ["Si", 0.5, 0.8333, 0.1577], ["Si", 0.5, 0.3333, 0.1577], ["Si", 0.6667, 0.6667, 0.1577], ["Si", 0.8333, 0.0, 0.1577], ["Si", 0.6667, 0.1667, 0.1577], ["Si", 0.8333, 0.5, 0.1577], ["Si", 0.0, 0.8333, 0.1577], ["Si", 0.0, 0.3333, 0.1577], ["C", 1.0, 0.5, 0.1708], ["C", 0.1667, 0.8333, 0.1708], ["C", 0.0, 0.0, 0.1708], ["C", 0.1667, 0.3333, 0.1708], ["C", 0.3333, 0.6667, 0.1708], ["C", 0.3333, 0.1667, 0.1708], ["C", 0.5, 0.5, 0.1708], ["C", 0.6667, 0.8333, 0.1708], ["C", 0.5, 1.0, 0.1708], ["C", 0.6667, 0.3333, 0.1708], ["C", 0.8333, 0.6667, 0.1708], ["C", 0.8333, 0.1667, 0.1708], ["Si", 1.0, 0.5, 0.2103], ["Si", 0.1667, 0.8333, 0.2103], ["Si", 0.0, 0.0, 0.2103], ["Si", 0.1667, 0.3333, 0.2103], ["Si", 0.3333, 0.6667, 0.2103], ["Si", 0.3333, 0.1667, 0.2103], ["Si", 0.5, 0.5, 0.2103], ["Si", 0.6667, 0.8333, 0.2103], ["Si", 0.5, 1.0, 0.2103], ["Si", 0.6667, 0.3333, 0.2103], ["Si", 0.8333, 0.6667, 0.2103], ["Si", 0.8333, 0.1667, 0.2103], ["C", 0.1667, 0.6667, 0.2235], ["C", 0.3333, 0.0, 0.2235], ["C", 0.1667, 0.1667, 0.2235], ["C", 0.3333, 0.5, 0.2235], ["C", 0.5, 0.8333, 0.2235], ["C", 0.5, 0.3333, 0.2235], ["C", 0.6667, 0.6667, 0.2235], ["C", 0.8333, 0.0, 0.2235], ["C", 0.6667, 0.1667, 0.2235], ["C", 0.8333, 0.5, 0.2235], ["C", 0.0, 0.8333, 0.2235], ["C", 0.0, 0.3333, 0.2235], ["H", 0.1667, 0.6667, 0.2458], ["H", 0.3333, 0.0, 0.2458], ["H", 0.1667, 0.1667, 0.2458], ["H", 0.3333, 0.5, 0.2458], ["H", 0.5, 0.8333, 0.2458], ["H", 0.5, 0.3333, 0.2458], ["H", 0.6667, 0.6667, 0.2458], ["H", 0.8333, 0.0, 0.2458], ["H", 0.6667, 0.1667, 0.2458], ["H", 0.8333, 0.5, 0.2458], ["H", 0.0, 0.8333, 0.2458], ["H", 0.0, 0.3333, 0.2458], ["La", 0.7102, 0.6971, 0.9344], ["N", 0.5309, 0.4987, 0.9618], ["N", 0.2051, 0.6425, 0.7287], ["N", 0.5361, 0.8948, 0.8594], ["La", 0.2096, 0.8428, 0.7611], ["O", 0.3836, 0.0816, 0.7824], ["Ti", 0.4957, 0.8313, 0.9454], ["La", 0.7665, 0.4656, 0.6391], ["O", 0.8632, 0.6812, 0.9677], ["N", 0.6091, 0.7573, 0.7176], ["La", 0.4113, 0.9655, 0.8255], ["O", 0.8247, 0.619, 0.7228], ["N", 0.8288, 0.9001, 0.7677], ["Ti", 0.5827, 0.0676, 0.8873], ["La", 0.9711, 0.7253, 0.8779], ["O", 0.1152, 0.9166, 0.7225], ["O", 0.5312, 0.607, 0.7842], ["La", 0.2499, 0.5188, 0.7665], ["O", 0.1422, 0.314, 0.9658], ["O", 0.9299, 0.3082, 0.6707], ["N", 0.9995, 0.4038, 0.7879], ["La", 0.5892, 0.8466, 0.7627], ["O", 0.5809, 0.1738, 0.8513], ["O", 0.7271, 0.7084, 0.846], ["Ti", 0.0079, 0.6623, 0.9453], ["N", 0.5492, 0.228, 0.669], ["N", 0.2883, 0.8943, 0.6706], ["O", 0.6868, 0.4387, 0.8014], ["Ti", 0.5463, 0.1252, 0.7593], ["O", 0.2068, 0.8172, 0.8544], ["La", 0.4784, 0.0436, 0.6345], ["O", 0.1733, 0.2554, 0.9023], ["O", 0.3031, 0.5394, 0.6688], ["O", 0.8925, 0.8896, 0.9021], ["N", 0.7146, 0.0007, 0.5996], ["La", 0.3582, 0.3439, 0.6402], ["O", 0.4839, 0.9927, 0.9663], ["O", 0.1676, 0.3454, 0.6097], ["N", 0.8262, 0.6861, 0.6122], ["La", 0.5796, 0.5199, 0.7115], ["La", 0.3148, 0.7215, 0.8871], ["La", 0.8727, 0.9041, 0.7171], ["La", 0.8427, 0.459, 0.7623], ["O", 0.003, 0.9953, 0.9656], ["La", 0.474, 0.6496, 0.8294], ["O", 0.4304, 0.4025, 0.8354], ["O", 0.3413, 0.6748, 0.9652], ["O", 0.937, 0.1564, 0.7251], ["La", 0.4414, 0.3452, 0.7828], ["N", 0.3531, 0.7512, 0.7964], ["N", 0.0059, 0.6975, 0.7856], ["N", 0.8877, 0.5095, 0.8528], ["La", 0.0944, 0.6033, 0.8218], ["O", 0.4843, 0.9841, 0.7304], ["O", 0.8271, 0.1826, 0.9644], ["O", 0.0005, 0.0185, 0.6061], ["O", 0.195, 0.1919, 0.675], ["La", 0.0467, 0.6902, 0.701], ["O", 0.1365, 0.7527, 0.9139], ["La", 0.4152, 0.7746, 0.6956], ["O", 0.7665, 0.1235, 0.899], ["La", 0.6385, 0.4187, 0.8542], ["La", 0.8052, 0.7142, 0.7976], ["O", 0.9698, 0.4755, 0.6074], ["O", 0.1598, 0.8297, 0.9668], ["O", 0.6422, 0.0025, 0.6637], ["La", 0.7864, 0.9446, 0.8643], ["La", 0.6473, 0.7322, 0.6342], ["O", 0.3377, 0.1778, 0.9659], ["La", 0.9648, 0.1168, 0.9315], ["N", 0.6877, 0.1178, 0.781], ["La", 0.1801, 0.2863, 0.8484], ["La", 0.3286, 0.4372, 0.9362], ["La", 0.3129, 0.0174, 0.933], ["La", 0.052, 0.8752, 0.6373], ["O", 0.2104, 0.2935, 0.7944], ["N", 0.9886, 0.5043, 0.9626], ["O", 0.4808, 0.6833, 0.918], ["La", 0.965, 0.1529, 0.7776], ["O", 0.192, 0.8258, 0.6069], ["O", 0.3342, 0.3974, 0.7339], ["O", 0.2491, 0.5302, 0.8517], ["O", 0.3818, 0.6937, 0.6063], ["O", 0.6014, 0.5425, 0.662], ["La", 0.3311, 0.0938, 0.6986], ["La", 0.1382, 0.3451, 0.7008], ["O", 0.846, 0.5678, 0.9187], ["O", 0.5079, 0.5059, 0.6067], ["La", 0.7114, 0.1839, 0.6961], ["O", 0.6501, 0.2897, 0.6058], ["N", 0.6626, 0.8556, 0.9625], ["La", 0.175, 0.593, 0.6341], ["N", 0.5975, 0.2973, 0.7413], ["O", 0.3331, 0.1563, 0.6084], ["O", 0.9932, 0.6371, 0.6559], ["La", 0.806, 0.2557, 0.8243], ["O", 0.8666, 0.906, 0.6602], ["La", 0.7438, 0.3216, 0.9382], ["N", 0.4577, 0.9287, 0.9138], ["O", 0.5533, 0.2155, 0.9067], ["N", 0.9352, 0.135, 0.8341], ["La", 0.895, 0.1163, 0.6388]]}, "structure_after_r2scan": {"lattice_angstrom": [[9.228, 5.328, 0.0], [-9.228, 5.328, 0.0], [0.0, 0.0, 47.891]], "sites_fractional": [["Si", 0.9882, 0.4898, 0.5732], ["Si", 0.1734, 0.8287, 0.5738], ["Si", 0.0017, 0.0029, 0.5725], ["Si", 0.1656, 0.3337, 0.5748], ["Si", 0.3423, 0.6688, 0.5722], ["Si", 0.3337, 0.1636, 0.5745], ["Si", 0.4998, 0.4999, 0.5726], ["Si", 0.6691, 0.8544, 0.5693], ["Si", 0.5232, 0.0001, 0.5691], ["Si", 0.6617, 0.3255, 0.5717], ["Si", 0.8309, 0.6705, 0.5765], ["Si", 0.8152, 0.1466, 0.5692], ["C", 0.1654, 0.6588, 0.5607], ["C", 0.3421, 0.9988, 0.5615], ["C", 0.1695, 0.1682, 0.5605], ["C", 0.3324, 0.498, 0.5597], ["C", 0.4971, 0.8289, 0.5557], ["C", 0.498, 0.3315, 0.5597], ["C", 0.6666, 0.6739, 0.5612], ["C", 0.8415, 0.9997, 0.5559], ["C", 0.6684, 0.1707, 0.5554], ["C", 0.8278, 0.5002, 0.5604], ["C", 0.0045, 0.8338, 0.5614], ["C", 0.9931, 0.3242, 0.561], ["Si", 0.166, 0.6647, 0.5205], ["Si", 0.3357, 0.0001, 0.5205], ["Si", 0.1676, 0.1675, 0.5206], ["Si", 0.3326, 0.499, 0.5202], ["Si", 0.4988, 0.8319, 0.5178], ["Si", 0.499, 0.3328, 0.5202], ["Si", 0.6669, 0.6688, 0.5205], ["Si", 0.8354, 0.9999, 0.518], ["Si", 0.6669, 0.1679, 0.5177], ["Si", 0.8322, 0.5008, 0.5206], ["Si", 0.0006, 0.8329, 0.521], ["Si", 0.9983, 0.3308, 0.5204], ["C", 0.1667, 0.5, 0.5066], ["C", 0.3333, 0.8333, 0.5066], ["C", 0.1667, 1.0, 0.5066], ["C", 0.3333, 0.3333, 0.5066], ["C", 0.5, 0.6667, 0.5066], ["C", 0.5, 0.1667, 0.5066], ["C", 0.6667, 0.5, 0.5066], ["C", 0.8333, 0.8333, 0.5066], ["C", 0.6667, 1.0, 0.5066], ["C", 0.8333, 0.3333, 0.5066], ["C", 0.0, 0.6667, 0.5066], ["C", 0.0, 0.1667, 0.5066], ["Si", 0.1667, 0.5, 0.4671], ["Si", 0.3333, 0.8333, 0.4671], ["Si", 0.1667, 1.0, 0.4671], ["Si", 0.3333, 0.3333, 0.4671], ["Si", 0.5, 0.6667, 0.4671], ["Si", 0.5, 0.1667, 0.4671], ["Si", 0.6667, 0.5, 0.4671], ["Si", 0.8333, 0.8333, 0.4671], ["Si", 0.6667, 1.0, 0.4671], ["Si", 0.8333, 0.3333, 0.4671], ["Si", 0.0, 0.6667, 0.4671], ["Si", 0.0, 0.1667, 0.4671], ["C", 0.1667, 0.6667, 0.4539], ["C", 0.3333, 0.0, 0.4539], ["C", 0.1667, 0.1667, 0.4539], ["C", 0.3333, 0.5, 0.4539], ["C", 0.5, 0.8333, 0.4539], ["C", 0.5, 0.3333, 0.4539], ["C", 0.6667, 0.6667, 0.4539], ["C", 0.8333, 0.0, 0.4539], ["C", 0.6667, 0.1667, 0.4539], ["C", 0.8333, 0.5, 0.4539], ["C", 0.0, 0.8333, 0.4539], ["C", 0.0, 0.3333, 0.4539], ["Si", 0.1667, 0.6667, 0.4145], ["Si", 0.3333, 0.0, 0.4145], ["Si", 0.1667, 0.1667, 0.4145], ["Si", 0.3333, 0.5, 0.4145], ["Si", 0.5, 0.8333, 0.4145], ["Si", 0.5, 0.3333, 0.4145], ["Si", 0.6667, 0.6667, 0.4145], ["Si", 0.8333, 0.0, 0.4145], ["Si", 0.6667, 0.1667, 0.4145], ["Si", 0.8333, 0.5, 0.4145], ["Si", 0.0, 0.8333, 0.4145], ["Si", 0.0, 0.3333, 0.4145], ["C", 1.0, 0.5, 0.4015], ["C", 0.1667, 0.8333, 0.4015], ["C", 0.0, 0.0, 0.4015], ["C", 0.1667, 0.3333, 0.4015], ["C", 0.3333, 0.6667, 0.4015], ["C", 0.3333, 0.1667, 0.4015], ["C", 0.5, 0.5, 0.4015], ["C", 0.6667, 0.8333, 0.4015], ["C", 0.5, 1.0, 0.4015], ["C", 0.6667, 0.3333, 0.4015], ["C", 0.8333, 0.6667, 0.4015], ["C", 0.8333, 0.1667, 0.4015], ["Si", 1.0, 0.5, 0.3619], ["Si", 0.1667, 0.8333, 0.3619], ["Si", 0.0, 0.0, 0.3619], ["Si", 0.1667, 0.3333, 0.3619], ["Si", 0.3333, 0.6667, 0.3619], ["Si", 0.3333, 0.1667, 0.3619], ["Si", 0.5, 0.5, 0.3619], ["Si", 0.6667, 0.8333, 0.3619], ["Si", 0.5, 1.0, 0.3619], ["Si", 0.6667, 0.3333, 0.3619], ["Si", 0.8333, 0.6667, 0.3619], ["Si", 0.8333, 0.1667, 0.3619], ["C", 0.1667, 0.6667, 0.3488], ["C", 0.3333, 0.0, 0.3488], ["C", 0.1667, 0.1667, 0.3488], ["C", 0.3333, 0.5, 0.3488], ["C", 0.5, 0.8333, 0.3488], ["C", 0.5, 0.3333, 0.3488], ["C", 0.6667, 0.6667, 0.3488], ["C", 0.8333, 0.0, 0.3488], ["C", 0.6667, 0.1667, 0.3488], ["C", 0.8333, 0.5, 0.3488], ["C", 0.0, 0.8333, 0.3488], ["C", 0.0, 0.3333, 0.3488], ["H", 0.1667, 0.6667, 0.3264], ["H", 0.3333, 0.0, 0.3264], ["H", 0.1667, 0.1667, 0.3264], ["H", 0.3333, 0.5, 0.3264], ["H", 0.5, 0.8333, 0.3264], ["H", 0.5, 0.3333, 0.3264], ["H", 0.6667, 0.6667, 0.3264], ["H", 0.8333, 0.0, 0.3264], ["H", 0.6667, 0.1667, 0.3264], ["H", 0.8333, 0.5, 0.3264], ["H", 0.0, 0.8333, 0.3264], ["H", 0.0, 0.3333, 0.3264], ["Si", 0.9999, 0.4988, 0.9982], ["Si", 0.164, 0.8321, 0.0007], ["Si", 0.0015, 0.9995, 0.9996], ["Si", 0.1615, 0.3295, 0.9996], ["Si", 0.3327, 0.6665, 0.9997], ["Si", 0.3314, 0.1682, 0.9996], ["Si", 0.5077, 0.5022, 0.9972], ["Si", 0.6672, 0.8394, 0.9979], ["Si", 0.4936, 0.9976, 0.0002], ["Si", 0.664, 0.3348, 0.0083], ["Si", 0.8364, 0.6724, 0.0012], ["Si", 0.8346, 0.1695, 0.9987], ["C", 0.1653, 0.665, 0.0127], ["C", 0.3306, 0.0008, 0.0131], ["C", 0.1661, 0.1669, 0.0133], ["C", 0.3343, 0.4987, 0.0113], ["C", 0.4991, 0.8342, 0.013], ["C", 0.4977, 0.334, 0.0138], ["C", 0.6684, 0.6713, 0.0122], ["C", 0.8342, 0.0031, 0.0122], ["C", 0.6648, 0.166, 0.0125], ["C", 0.8339, 0.5017, 0.0131], ["C", 0.001, 0.8348, 0.0143], ["C", 0.9982, 0.3343, 0.0129], ["Si", 0.1665, 0.6657, 0.0522], ["Si", 0.332, 0.9994, 0.0524], ["Si", 0.1662, 0.1662, 0.0523], ["Si", 0.3338, 0.4999, 0.0515], ["Si", 0.4996, 0.8329, 0.0522], ["Si", 0.4986, 0.3335, 0.0534], ["Si", 0.6666, 0.6683, 0.0519], ["Si", 0.8339, 0.0005, 0.0518], ["Si", 0.6663, 0.1657, 0.0532], ["Si", 0.8342, 0.5008, 0.0533], ["Si", 0.0002, 0.8343, 0.0529], ["Si", 0.0003, 0.3336, 0.0522], ["C", 0.1667, 0.5, 0.0656], ["C", 0.3333, 0.8333, 0.0656], ["C", 0.1667, 1.0, 0.0656], ["C", 0.3333, 0.3333, 0.0656], ["C", 0.5, 0.6667, 0.0656], ["C", 0.5, 0.1667, 0.0656], ["C", 0.6667, 0.5, 0.0656], ["C", 0.8333, 0.8333, 0.0656], ["C", 0.6667, 1.0, 0.0656], ["C", 0.8333, 0.3333, 0.0656], ["C", 0.0, 0.6667, 0.0656], ["C", 0.0, 0.1667, 0.0656], ["Si", 0.1667, 0.5, 0.1051], ["Si", 0.3333, 0.8333, 0.1051], ["Si", 0.1667, 1.0, 0.1051], ["Si", 0.3333, 0.3333, 0.1051], ["Si", 0.5, 0.6667, 0.1051], ["Si", 0.5, 0.1667, 0.1051], ["Si", 0.6667, 0.5, 0.1051], ["Si", 0.8333, 0.8333, 0.1051], ["Si", 0.6667, 1.0, 0.1051], ["Si", 0.8333, 0.3333, 0.1051], ["Si", 0.0, 0.6667, 0.1051], ["Si", 0.0, 0.1667, 0.1051], ["C", 0.1667, 0.6667, 0.1183], ["C", 0.3333, 0.0, 0.1183], ["C", 0.1667, 0.1667, 0.1183], ["C", 0.3333, 0.5, 0.1183], ["C", 0.5, 0.8333, 0.1183], ["C", 0.5, 0.3333, 0.1183], ["C", 0.6667, 0.6667, 0.1183], ["C", 0.8333, 0.0, 0.1183], ["C", 0.6667, 0.1667, 0.1183], ["C", 0.8333, 0.5, 0.1183], ["C", 0.0, 0.8333, 0.1183], ["C", 0.0, 0.3333, 0.1183], ["Si", 0.1667, 0.6667, 0.1577], ["Si", 0.3333, 0.0, 0.1577], ["Si", 0.1667, 0.1667, 0.1577], ["Si", 0.3333, 0.5, 0.1577], ["Si", 0.5, 0.8333, 0.1577], ["Si", 0.5, 0.3333, 0.1577], ["Si", 0.6667, 0.6667, 0.1577], ["Si", 0.8333, 0.0, 0.1577], ["Si", 0.6667, 0.1667, 0.1577], ["Si", 0.8333, 0.5, 0.1577], ["Si", 0.0, 0.8333, 0.1577], ["Si", 0.0, 0.3333, 0.1577], ["C", 1.0, 0.5, 0.1708], ["C", 0.1667, 0.8333, 0.1708], ["C", 0.0, 0.0, 0.1708], ["C", 0.1667, 0.3333, 0.1708], ["C", 0.3333, 0.6667, 0.1708], ["C", 0.3333, 0.1667, 0.1708], ["C", 0.5, 0.5, 0.1708], ["C", 0.6667, 0.8333, 0.1708], ["C", 0.5, 1.0, 0.1708], ["C", 0.6667, 0.3333, 0.1708], ["C", 0.8333, 0.6667, 0.1708], ["C", 0.8333, 0.1667, 0.1708], ["Si", 1.0, 0.5, 0.2103], ["Si", 0.1667, 0.8333, 0.2103], ["Si", 0.0, 0.0, 0.2103], ["Si", 0.1667, 0.3333, 0.2103], ["Si", 0.3333, 0.6667, 0.2103], ["Si", 0.3333, 0.1667, 0.2103], ["Si", 0.5, 0.5, 0.2103], ["Si", 0.6667, 0.8333, 0.2103], ["Si", 0.5, 1.0, 0.2103], ["Si", 0.6667, 0.3333, 0.2103], ["Si", 0.8333, 0.6667, 0.2103], ["Si", 0.8333, 0.1667, 0.2103], ["C", 0.1667, 0.6667, 0.2235], ["C", 0.3333, 0.0, 0.2235], ["C", 0.1667, 0.1667, 0.2235], ["C", 0.3333, 0.5, 0.2235], ["C", 0.5, 0.8333, 0.2235], ["C", 0.5, 0.3333, 0.2235], ["C", 0.6667, 0.6667, 0.2235], ["C", 0.8333, 0.0, 0.2235], ["C", 0.6667, 0.1667, 0.2235], ["C", 0.8333, 0.5, 0.2235], ["C", 0.0, 0.8333, 0.2235], ["C", 0.0, 0.3333, 0.2235], ["H", 0.1667, 0.6667, 0.2458], ["H", 0.3333, 0.0, 0.2458], ["H", 0.1667, 0.1667, 0.2458], ["H", 0.3333, 0.5, 0.2458], ["H", 0.5, 0.8333, 0.2458], ["H", 0.5, 0.3333, 0.2458], ["H", 0.6667, 0.6667, 0.2458], ["H", 0.8333, 0.0, 0.2458], ["H", 0.6667, 0.1667, 0.2458], ["H", 0.8333, 0.5, 0.2458], ["H", 0.0, 0.8333, 0.2458], ["H", 0.0, 0.3333, 0.2458], ["La", 0.7021, 0.6887, 0.9335], ["N", 0.5291, 0.4956, 0.9624], ["N", 0.1955, 0.6133, 0.7291], ["N", 0.5354, 0.8923, 0.861], ["La", 0.203, 0.8204, 0.7616], ["O", 0.3777, 0.0645, 0.7814], ["Ti", 0.4922, 0.8259, 0.945], ["La", 0.7587, 0.4541, 0.6387], ["O", 0.8589, 0.6801, 0.9673], ["N", 0.6021, 0.7349, 0.7188], ["La", 0.4069, 0.9483, 0.8246], ["O", 0.8263, 0.6065, 0.7215], ["N", 0.8258, 0.8736, 0.7709], ["Ti", 0.5757, 0.0566, 0.8866], ["La", 0.9645, 0.7238, 0.8763], ["O", 0.1119, 0.9017, 0.7232], ["O", 0.5279, 0.5851, 0.7874], ["La", 0.2473, 0.4976, 0.7675], ["O", 0.1419, 0.3137, 0.9658], ["O", 0.9163, 0.2823, 0.6724], ["N", 0.9958, 0.3803, 0.7872], ["La", 0.5883, 0.8217, 0.7651], ["O", 0.5728, 0.1653, 0.8521], ["O", 0.727, 0.703, 0.8493], ["Ti", 0.9986, 0.6581, 0.9448], ["N", 0.5394, 0.2146, 0.6687], ["N", 0.2786, 0.8843, 0.6717], ["O", 0.6935, 0.4179, 0.7956], ["Ti", 0.542, 0.1026, 0.7595], ["O", 0.1972, 0.8016, 0.8536], ["La", 0.4558, 0.0272, 0.6352], ["O", 0.1742, 0.2351, 0.9038], ["O", 0.2942, 0.5242, 0.6681], ["O", 0.8855, 0.8876, 0.9039], ["N", 0.6728, 0.0017, 0.5949], ["La", 0.3487, 0.3368, 0.6404], ["O", 0.4852, 0.9932, 0.966], ["O", 0.1683, 0.3479, 0.6092], ["N", 0.8195, 0.6787, 0.6121], ["La", 0.5782, 0.5011, 0.7118], ["La", 0.3033, 0.7142, 0.8877], ["La", 0.8734, 0.8861, 0.7204], ["La", 0.8526, 0.4429, 0.7591], ["O", 0.0061, 0.993, 0.966], ["La", 0.4735, 0.63, 0.832], ["O", 0.4401, 0.3931, 0.8401], ["O", 0.3385, 0.674, 0.9652], ["O", 0.9524, 0.1383, 0.7292], ["La", 0.4434, 0.3276, 0.7844], ["N", 0.3448, 0.7304, 0.7987], ["N", 0.007, 0.6743, 0.7864], ["N", 0.873, 0.5093, 0.8525], ["La", 0.0878, 0.5766, 0.8225], ["O", 0.4823, 0.9574, 0.7319], ["O", 0.8263, 0.1794, 0.9648], ["O", 0.9813, 0.0128, 0.6062], ["O", 0.1935, 0.1824, 0.6759], ["La", 0.0534, 0.6827, 0.6998], ["O", 0.1272, 0.7512, 0.9136], ["La", 0.4173, 0.7569, 0.6965], ["O", 0.7603, 0.1266, 0.9005], ["La", 0.6288, 0.3995, 0.8649], ["La", 0.8029, 0.6812, 0.8004], ["O", 0.9667, 0.4703, 0.6069], ["O", 0.1545, 0.8237, 0.9665], ["O", 0.6266, 0.9812, 0.662], ["La", 0.7841, 0.9394, 0.8647], ["La", 0.6364, 0.717, 0.6351], ["O", 0.3407, 0.1786, 0.9659], ["La", 0.9594, 0.1041, 0.932], ["N", 0.6693, 0.084, 0.7839], ["La", 0.1793, 0.2715, 0.8507], ["La", 0.3263, 0.4232, 0.9362], ["La", 0.3047, 0.0123, 0.9333], ["La", 0.0388, 0.8645, 0.6371], ["O", 0.2149, 0.2765, 0.7984], ["N", 0.9838, 0.502, 0.9623], ["O", 0.4757, 0.677, 0.9181], ["La", 0.9666, 0.1293, 0.7815], ["O", 0.1901, 0.8236, 0.6078], ["O", 0.3372, 0.3761, 0.736], ["O", 0.2472, 0.5162, 0.8545], ["O", 0.3803, 0.696, 0.6058], ["O", 0.5936, 0.5288, 0.6619], ["La", 0.3229, 0.0852, 0.7003], ["La", 0.13, 0.3269, 0.7024], ["O", 0.8349, 0.5571, 0.9176], ["O", 0.502, 0.4991, 0.6066], ["La", 0.6893, 0.1664, 0.6963], ["O", 0.6456, 0.2826, 0.6048], ["N", 0.6616, 0.8517, 0.9619], ["La", 0.1715, 0.5847, 0.6335], ["N", 0.6031, 0.2693, 0.7383], ["O", 0.326, 0.1522, 0.6088], ["O", 0.9856, 0.6245, 0.6554], ["La", 0.7924, 0.2455, 0.8223], ["O", 0.8585, 0.8978, 0.6604], ["La", 0.747, 0.3063, 0.9353], ["N", 0.4491, 0.9241, 0.9139], ["O", 0.5515, 0.221, 0.9067], ["N", 0.9327, 0.1311, 0.836], ["La", 0.87, 0.099, 0.64]]}, "definitions": "The barrier for holes is the channel's valence edge less the insulator's, and that for electrons is the insulator's conduction edge less the channel's. By our own rule, the glass's valence edge passes over one filled level for every 20 anions, which in oxides usually puts it 0.2 to 0.7 eV under the highest, and with nitrogen can put it further. Its conduction edge passes over up to as many empty levels that are spread over fewer than ten atoms.", "run_times": ["r²SCAN and HSE06 on the channel's crystal (8 atoms): 8 s on 16 vCPUs (Intel Xeon).", "melt, quench and vibrations of the glass with PET-MAD, 6 runs (94 atoms): 1,612 to 3,004 s each on 4 vCPUs (AMD EPYC).", "r²SCAN relaxation of the glass in the DFT code, 6 runs (94 atoms): 431 to 1,083 s each on 16 vCPUs (Intel Xeon).", "levels of the glass in the DFT code, once with HSE06 and twice with dielectric-dependent PBE0, 6 runs (94 atoms): 451 to 724 s each on 16 vCPUs (Intel Xeon).", "melt and quench of the insulator on the channel with PET-MAD, 10 runs (270 atoms): 1,192 to 2,024 s each on 16 vCPUs (AMD EPYC).", "r²SCAN relaxation of the stack in the DFT code, 10 runs (366 atoms): 416 to 1,172 s each on 16 vCPUs (Intel Xeon)."]}